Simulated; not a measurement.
{"formula": "Ca2PdRuO6", "space_group": "C2/m", "property": "magnetocrystalline anisotropy and orbital moments", "method": {"name": "r²SCAN with spin–orbit coupling, by second variation with a local stand-in for r²SCAN's exchange–correlation kernel in the spins' response", "program": "dft", "known_error": "On 20 ferromagnetic metals in our tests, given their measured structures and orders, it had the measured easy direction for 15 and the anisotropy constant within a factor of two for 10, but another order can reverse its sign."}, "notes": ["These values belong to the calculated collinear order, which may well not be the real one, and another order would have others.", "The finest k-mesh has 2,744 points, with 74 empty bands and a smearing of 0.1 eV.", "An element's sites are numbered as they come in the structure.", "The remaining notes are on the crystal's structure and ground state.", "Without a U, r²SCAN can turn an insulating oxide or halide with moments into a metal.", "r²SCAN can give a metal moments that are too large, or that the real one lacks, and can choose the wrong order."], "caution": "The crystal's structure or ground state is in some doubt; see the notes after the results.", "structure": {"cell": {"a": 9.406, "b": 5.451, "c": 5.539, "beta": 124.98}, "sites": [["Ca", "4i", 0.2487, 0, 0.7309], ["Pd", "2a", 0, 0, 0], ["Ru", "2d", 0, 0.5, 0.5], ["O", "4i", 0.2573, 0, 0.149], ["O", "8j", 0.0632, 0.2527, 0.3227]], "relaxed_in": "r²SCAN", "starting_structure": "a calculated one from the Alexandria database"}, "values": {"anisotropy_constant_MJ_per_m3": null}, "ground_state": {"method": "r²SCAN", "program": "dft", "energy_above_hull_meV_per_atom": 65, "magnetic_order": "ferrimagnetic"}, "notes_on_the_results": {"notes": ["None of the figures below is given as a value, since it is an oxide or a halide that comes out as a metal, which is often false and then spoils the anisotropy.", "Spin–orbit coupling is added to the collinear state by second variation. In r²SCAN the spin moments within atomic spheres are Pd −0.26, Ru 1.27, O1 0.09, O2 0.09 μB. The net spin moment gives μ₀M = 0.20 T.", "The easiest direction comes out as [0.68 0 1]. Spins along b cost 0.51 meV per magnetic atom more, and along [1 0 −3], the hardest, 1.88. The barrier between the first two is K = 0.70 MJ/m³, to within about 0.02 from the k-points and their smearing.", "Orbital moments within atomic spheres, in second variation, with the spins along [0.68 0 1] and then along b, and positive where parallel to the atom's spin: Pd 0.033 and 0.028; O1 0.001 and 0.003; O2 0.005 and 0.002 μB.", "The remaining notes are on the crystal's structure and ground state.", "The ground state leaves out spin–orbit coupling, which is strong on Ru, and can change or remove the moments, and with them the order and any gap."]}, "run_times": {"this_property": ["r²SCAN single point with force-theorem magnetic anisotropy, 2 runs (10 atoms, 7×7×7 k-mesh, spin-polarised): 29 s and 68 s (14×14×14 k-mesh for the non-self-consistent bands) on 16 vCPUs (AMD EPYC).", "pymatgen, Ewald sums of magnetic dipoles: 1 s on 4 vCPUs (AMD EPYC).", "Together these used 26 vCPU-minutes."]}}